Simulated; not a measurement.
{"material": "YGa on 4H-SiC(0001)", "family": "contacts to silicon carbide", "design": {"semiconductor": "4H-SiC", "face": "(0001)", "contact": "YGa"}, "name": "YGa on 4H-SiC(0001)", "semiconductor": "4H-SiC", "semiconductor_face": "(0001)", "contact": "YGa", "contact_structure": "relaxed from COD 2310244", "contact_space_group": "Cmcm", "spin": "none, so any magnetic order is left out", "terminating_element": null, "segregated_element": null, "method": "Periodic cells of alternating semiconductor and contact, each with two interfaces and its own orientation of the contact, which takes the strain. The learned potential PET-MAD chose each cell's endings and arrangement. Our DFT code then relaxed all but the semiconductor's middle in r²SCAN (PAW, 480 eV). A barrier joins r²SCAN's Fermi level to the bulk's HSE06 band edges through the electrostatic potential in that middle, with spin–orbit coupling in the valence edge. It is the named face's, and the interface energy is the mean of that face's and the opposite one's. The interface energy is against the bulk semiconductor and the strained contact, whose strain energy is the learned potential's, at the chemical potentials given, which are in the middle of any range that is left free, and against the pure element for any added atoms. That with no reservoir has each cell at the potentials that favour it least, of those that the two crystals allow. A relaxation has settled once its forces are under 0.12 eV/Å and the next step promises under 0.03 eV, or once they are under 0.35 eV/Å and two steps have gained under 0.03 eV.", "check_against_measurements": {"summary": "This method failed its comparison with measurements on such contacts. Against 8 published barriers of cleanly laid or reacted contacts on bare 6H-SiC, it was 0.39 eV off (root mean square), and 0.18 eV too high on average. Seven more, on oxygen-covered 3C-SiC, were 0.71 eV too low. Over all 15, the difference between two contacts was 0.51 eV off, which is worse than the 0.41 eV of predicting none, and had the right sign in only 12 of 23 pairs that differ by 0.2 eV or more. Most compounds, and interface energies, are unchecked. The calculated gaps are 0.11 to 0.14 eV under the measured ones in Hara's thesis (Kyoto University). So these values are this method's, and aren't known to be a real contact's.", "properties": {}}, "notes": ["on this polar face the barrier is rough, as the potential's slope in the semiconductor's middle is followed in a straight line to the face", "every interface is clean and at 0 K; the search lets the outer 3 to 4 Å of each crystal mix, which for a reactive metal can take up most or all of the contact, as that may be only 11 Å thick", "the search is short and can miss the lowest arrangement, and the barriers have no image lowering or band bending", "the k-mesh is shifted to leave out the zone's centre, so states at a band's very edge aren't sampled; a negative barrier means that the Fermi level lies in the band, and its size is rough", "VASP supplied the band edges' small steps from the k-mesh to the true extrema, and the spin–orbit shift", "the search could add or remove outer atoms, so the element that meets the contact needn't be the one that usually ends this face"], "electron_barrier_eV": 1.3, "hole_barrier_eV": 1.84, "hse06_band_gap_eV": 3.14, "interface_energy_J_per_m2": 1.56, "interface_energy_with_no_reservoir_J_per_m2": 1.83, "values_are": "means over the cells", "cells_without_a_result": 0, "barrier_standard_error_eV": 0.16, "barrier_standard_error_is": "from the 0.27 eV by which such a contact's cells usually scatter", "chemical_potentials_against_the_elements_eV": {"Si": -0.36, "C": -0.36, "Y": -0.78, "Ga": -0.78}, "cells": [{"contact_face": "(010)", "contact_strains_percent": [6.3, -1.7], "area_angstrom2": 73.7, "formula": "C81Ga21Si82Y26", "electron_barrier_eV": 1.3, "hole_barrier_eV": 1.83, "interface_energy_J_per_m2": 1.56, "rough_electron_barrier_at_the_opposite_face_eV": 1.55, "k_mesh": [4, 4, 1], "largest_force_eV_per_angstrom": 0.129, "relaxation_settled": true, "thickest_mixed_layer_angstrom": 0.0, "contact_atoms": 47, "contact_atoms_over_3.6_angstrom_from_the_semiconductors": 32, "structure_from_the_learned_potential": {"lattice_angstrom": [[9.227, 0.0, 0.0], [-4.614, 7.991, 0.0], [-4.627, 0.122, 38.998]], "species": ["Y", "Y", "Y", "Y", "Ga", "Y", "Y", "Y", "Y", "Y", "Ga", "Y", "C", "C", "C", "C", "C", "C", "C", "C", "C", "Si", "Si", "Si", "Si", "Si", "Si", "Si", "Si", "Si", "C", "C", "C", "C", "C", "C", "C", "C", "C", "Si", "Si", "Si", "Si", "Si", "Si", "Si", "Si", "Si", "C", "C", "C", "C", "C", "C", "C", "C", "C", "Si", "Si", "Si", "Si", "Si", "Si", "Si", "Si", "Si", "C", "C", "C", "C", "C", "C", "C", "C", "C", "Si", "Si", "Si", "Si", "Si", "Si", "Si", "Si", "Si", "C", "C", "C", "C", "C", "C", "C", "C", "C", "Si", "Si", "Si", "Si", "Si", "Si", "Si", "Si", "Si", "C", "C", "C", "C", "C", "C", "C", "C", "C", "Si", "Si", "Si", "Si", "Si", "Si", "Si", "Si", "Si", "C", "C", "C", "C", "C", "C", "C", "C", "C", "Si", "Si", "Si", "Si", "Si", "Si", "Si", "Si", "Si", "C", "C", "C", "C", "C", "C", "C", "C", "C", "Si", "Si", "Si", "Si", "Si", "Si", "Si", "Si", "Si", "C", "C", "C", "C", "C", "C", "C", "C", "C", "Si", "Si", "Si", "Si", "Si", "Si", "Si", "Si", "Si", "Ga", "Si", "Ga", "Ga", "Y", "Y", "Y", "Y", "Y", "Y", "Y", "Y", "Ga", "Ga", "Ga", "Ga", "Ga", "Ga", "Ga", "Ga", "Y", "Y", "Y", "Y", "Y", "Y", "Y", "Y", "Ga", "Ga", "Ga", "Ga", "Ga", "Ga", "Ga", "Ga"], "cartesian_positions_angstrom": [[-2.343, 7.581, -15.478], [0.047, 3.266, -15.392], [5.696, 1.426, -15.255], [3.386, 5.382, -15.106], [-1.528, 5.235, -13.992], [2.996, 2.12, -12.648], [0.282, 6.962, -12.568], [7.775, 0.624, -12.377], [-3.358, 6.907, -12.37], [5.931, 3.629, -12.251], [3.052, 5.298, -12.357], [0.147, 3.679, -12.04], [-1.542, 2.658, -10.538], [-1.552, 7.975, -10.49], [1.549, 7.963, -10.462], [4.585, 2.674, -10.451], [4.61, 7.963, -10.422], [6.112, 5.337, -10.412], [1.564, 2.671, -10.417], [0.023, 5.348, -10.404], [3.072, 5.328, -10.298], [6.121, 1.744, -9.846], [-1.558, 4.488, -9.801], [0.03, 1.74, -9.803], [3.079, 1.764, -9.777], [3.065, 7.085, -9.764], [4.582, 4.442, -9.748], [-0.002, 7.111, -9.76], [1.572, 4.455, -9.719], [-3.072, 7.103, -9.704], [6.154, 1.777, -7.92], [-1.539, 4.432, -7.899], [-0.006, 1.777, -7.9], [3.077, 1.768, -7.876], [-0.001, 7.109, -7.87], [3.073, 7.107, -7.865], [4.614, 4.432, -7.858], [-3.076, 7.102, -7.841], [1.532, 4.435, -7.843], [7.684, 0.891, -7.26], [6.153, 3.542, -7.259], [-0.006, 3.546, -7.251], [4.621, 0.893, -7.252], [1.535, 0.896, -7.241], [-1.532, 6.208, -7.24], [4.603, 6.209, -7.231], [3.077, 3.544, -7.233], [1.539, 6.218, -7.234], [1.538, 6.216, -5.344], [4.617, 0.89, -5.354], [3.076, 3.548, -5.343], [4.612, 6.214, -5.342], [7.689, 0.89, -5.358], [6.154, 3.548, -5.358], [-1.535, 6.212, -5.349], [1.536, 0.89, -5.349], [-0.003, 3.549, -5.354], [3.075, 7.106, -4.725], [6.154, 1.776, -4.727], [4.616, 4.436, -4.726], [-3.076, 7.102, -4.725], [-0.003, 1.776, -4.726], [-1.538, 4.435, -4.726], [0.002, 7.104, -4.725], [3.077, 1.775, -4.724], [1.536, 4.437, -4.726], [3.076, 7.103, -2.836], [6.152, 1.776, -2.836], [4.614, 4.44, -2.836], [-3.076, 7.103, -2.836], [0.0, 1.776, -2.836], [-1.538, 4.44, -2.836], [0.0, 7.103, -2.836], [3.076, 1.776, -2.836], [1.538, 4.44, -2.836], [0.0, 0.0, -2.205], [7.69, 2.664, -2.205], [6.152, 5.327, -2.205], [-1.538, 7.991, -2.205], [1.538, 2.664, -2.205], [0.0, 5.327, -2.205], [1.538, 7.991, -2.205], [4.614, 2.664, -2.205], [3.076, 5.327, -2.205], [0.0, 0.0, -0.312], [7.69, 2.664, -0.312], [6.152, 5.327, -0.312], [-1.538, 7.991, -0.312], [1.538, 2.664, -0.312], [0.0, 5.327, -0.312], [1.538, 7.991, -0.312], [4.614, 2.664, -0.312], [3.076, 5.327, -0.312], [3.076, 7.103, 0.312], [6.152, 1.776, 0.312], [4.614, 4.44, 0.312], [-3.076, 7.103, 0.312], [0.0, 1.776, 0.312], [-1.538, 4.44, 0.312], [0.0, 7.103, 0.312], [3.076, 1.776, 0.312], [1.538, 4.44, 0.312], [3.076, 7.103, 2.199], [6.152, 1.776, 2.199], [4.614, 4.44, 2.199], [-3.076, 7.103, 2.199], [0.0, 1.776, 2.199], [-1.538, 4.44, 2.199], [0.0, 7.103, 2.199], [3.076, 1.776, 2.199], [1.538, 4.44, 2.199], [1.538, 6.215, 2.83], [4.614, 0.888, 2.83], [3.076, 3.552, 2.83], [4.614, 6.215, 2.83], [7.69, 0.888, 2.83], [6.152, 3.552, 2.83], [-1.538, 6.215, 2.83], [1.538, 0.888, 2.83], [0.0, 3.552, 2.83], [1.54, 6.214, 4.733], [4.61, 0.887, 4.735], [3.075, 3.557, 4.732], [4.614, 6.217, 4.731], [7.686, 0.891, 4.733], [6.152, 3.549, 4.732], [-1.531, 6.22, 4.727], [1.544, 0.893, 4.727], [-0.002, 3.552, 4.722], [3.074, 7.108, 5.348], [6.141, 1.771, 5.356], [4.617, 4.437, 5.348], [-3.071, 7.107, 5.336], [0.005, 1.776, 5.337], [-1.536, 4.446, 5.338], [0.009, 7.102, 5.357], [3.078, 1.786, 5.356], [1.528, 4.435, 5.349], [-3.065, 7.111, 7.22], [0.009, 1.773, 7.226], [-1.538, 4.449, 7.227], [4.62, 4.44, 7.248], [3.079, 7.11, 7.248], [1.517, 4.428, 7.248], [6.132, 1.765, 7.268], [3.083, 1.795, 7.267], [0.019, 7.101, 7.268], [7.688, 2.663, 7.802], [3.06, 5.319, 7.826], [3.084, 0.006, 7.844], [-3.068, 5.346, 7.852], [-4.594, 7.991, 7.853], [-0.01, 5.325, 7.891], [1.53, 2.659, 7.892], [4.614, 2.682, 7.912], [1.552, 7.983, 7.913], [7.67, 2.653, 9.65], [3.035, 5.305, 9.675], [3.104, 0.019, 9.708], [-3.062, 5.364, 9.755], [-4.573, 7.987, 9.756], [-0.032, 5.321, 9.834], [1.515, 2.641, 9.836], [4.614, 2.711, 9.919], [1.578, 7.967, 9.922], [-1.585, 4.375, 10.372], [-0.081, 1.769, 10.374], [3.191, 7.01, 10.374], [4.589, 4.585, 10.375], [-3.016, 7.137, 10.456], [6.2, 1.804, 10.443], [-0.037, 7.117, 10.449], [3.071, 1.742, 10.448], [1.535, 4.439, 10.455], [7.599, 2.622, 12.468], [4.171, 5.968, 12.491], [3.588, 0.302, 12.596], [1.967, 4.703, 12.795], [1.935, 7.802, 12.945], [4.639, 3.116, 12.954], [1.16, 1.879, 13.081], [-0.893, 5.405, 13.091], [5.122, 6.522, 15.318], [7.456, 2.543, 15.495], [3.969, 0.526, 15.532], [1.729, 4.56, 15.581], [1.098, 1.521, 16.093], [-1.222, 5.534, 16.102], [4.594, 3.531, 16.057], [2.268, 7.556, 16.052], [8.603, 0.542, 17.736], [6.296, 4.531, 17.752], [2.843, 2.528, 17.755], [0.529, 6.547, 17.755], [-0.056, 3.542, 18.435], [-2.38, 7.512, 18.428], [3.437, 5.55, 18.383], [5.716, 1.539, 18.427], [8.644, 0.543, 20.773], [6.285, 4.56, 20.828], [2.826, 2.523, 20.81], [0.497, 6.527, 20.819], [-0.058, 3.555, 21.496], [-2.348, 7.511, 21.552], [3.439, 5.552, 21.437], [5.704, 1.542, 21.454], [7.482, 2.571, 23.124], [5.071, 6.493, 23.262], [1.683, 4.555, 23.047], [3.966, 0.479, 23.245]]}, "structure_relaxed_in_r2scan": {"lattice_angstrom": [[9.227, 0.0, 0.0], [-4.614, 7.991, 0.0], [-4.603, 0.114, 39.148]], "species": ["Y", "Y", "Y", "Y", "Ga", "Y", "Y", "Y", "Y", "Y", "Ga", "Y", "C", "C", "C", "C", "C", "C", "C", "C", "C", "Si", "Si", "Si", "Si", "Si", "Si", "Si", "Si", "Si", "C", "C", "C", "C", "C", "C", "C", "C", "C", "Si", "Si", "Si", "Si", "Si", "Si", "Si", "Si", "Si", "C", "C", "C", "C", "C", "C", "C", "C", "C", "Si", "Si", "Si", "Si", "Si", "Si", "Si", "Si", "Si", "C", "C", "C", "C", "C", "C", "C", "C", "C", "Si", "Si", "Si", "Si", "Si", "Si", "Si", "Si", "Si", "C", "C", "C", "C", "C", "C", "C", "C", "C", "Si", "Si", "Si", "Si", "Si", "Si", "Si", "Si", "Si", "C", "C", "C", "C", "C", "C", "C", "C", "C", "Si", "Si", "Si", "Si", "Si", "Si", "Si", "Si", "Si", "C", "C", "C", "C", "C", "C", "C", "C", "C", "Si", "Si", "Si", "Si", "Si", "Si", "Si", "Si", "Si", "C", "C", "C", "C", "C", "C", "C", "C", "C", "Si", "Si", "Si", "Si", "Si", "Si", "Si", "Si", "Si", "C", "C", "C", "C", "C", "C", "C", "C", "C", "Si", "Si", "Si", "Si", "Si", "Si", "Si", "Si", "Si", "Ga", "Si", "Ga", "Ga", "Y", "Y", "Y", "Y", "Y", "Y", "Y", "Y", "Ga", "Ga", "Ga", "Ga", "Ga", "Ga", "Ga", "Ga", "Y", "Y", "Y", "Y", "Y", "Y", "Y", "Y", "Ga", "Ga", "Ga", "Ga", "Ga", "Ga", "Ga", "Ga"], "cartesian_positions_angstrom": [[-2.254, 7.605, -15.485], [0.092, 3.328, -15.446], [5.768, 1.489, -15.336], [3.421, 5.427, -15.111], [-1.561, 5.168, -14.014], [3.09, 2.066, -12.606], [0.204, 6.986, -12.598], [7.682, 0.651, -12.286], [-3.356, 6.967, -12.382], [5.926, 3.661, -12.243], [3.077, 5.321, -12.364], [0.173, 3.681, -12.03], [-1.544, 2.662, -10.536], [-1.546, 7.981, -10.494], [1.539, 7.965, -10.46], [4.586, 2.675, -10.443], [4.611, 7.97, -10.427], [6.118, 5.344, -10.408], [1.57, 2.663, -10.419], [0.021, 5.349, -10.405], [3.072, 5.326, -10.316], [6.111, 1.751, -9.832], [-1.558, 4.492, -9.795], [0.033, 1.742, -9.802], [3.082, 1.76, -9.765], [3.066, 7.076, -9.76], [4.581, 4.447, -9.744], [-0.003, 7.115, -9.766], [1.579, 4.458, -9.72], [-3.064, 7.11, -9.71], [6.155, 1.777, -7.91], [-1.538, 4.434, -7.893], [-0.005, 1.779, -7.896], [3.079, 1.77, -7.871], [-0.001, 7.109, -7.873], [3.074, 7.109, -7.863], [4.614, 4.435, -7.853], [-3.075, 7.107, -7.848], [1.534, 4.436, -7.844], [7.686, 0.892, -7.256], [6.153, 3.546, -7.255], [-0.005, 3.548, -7.249], [4.62, 0.891, -7.249], [1.536, 0.897, -7.24], [-1.532, 6.212, -7.243], [4.606, 6.212, -7.235], [3.078, 3.546, -7.234], [1.538, 6.219, -7.238], [1.537, 6.216, -5.344], [4.618, 0.89, -5.351], [3.077, 3.549, -5.342], [4.614, 6.215, -5.342], [7.69, 0.891, -5.354], [6.155, 3.549, -5.354], [-1.536, 6.212, -5.349], [1.536, 0.891, -5.347], [-0.003, 3.55, -5.351], [3.075, 7.106, -4.726], [6.154, 1.777, -4.726], [4.616, 4.437, -4.726], [-3.076, 7.103, -4.726], [-0.003, 1.778, -4.725], [-1.538, 4.436, -4.726], [0.001, 7.104, -4.725], [3.077, 1.776, -4.724], [1.536, 4.438, -4.726], [3.076, 7.103, -2.836], [6.152, 1.776, -2.836], [4.614, 4.44, -2.836], [-3.076, 7.103, -2.836], [0.0, 1.776, -2.836], [-1.538, 4.44, -2.836], [0.0, 7.103, -2.836], [3.076, 1.776, -2.836], [1.538, 4.44, -2.836], [0.0, 0.0, -2.205], [7.69, 2.664, -2.205], [6.152, 5.327, -2.205], [-1.538, 7.991, -2.205], [1.538, 2.664, -2.205], [0.0, 5.327, -2.205], [1.538, 7.991, -2.205], [4.614, 2.664, -2.205], [3.076, 5.327, -2.205], [0.0, 0.0, -0.312], [7.69, 2.664, -0.312], [6.152, 5.327, -0.312], [-1.538, 7.991, -0.312], [1.538, 2.664, -0.312], [0.0, 5.327, -0.312], [1.538, 7.991, -0.312], [4.614, 2.664, -0.312], [3.076, 5.327, -0.312], [3.076, 7.103, 0.312], [6.152, 1.776, 0.312], [4.614, 4.44, 0.312], [-3.076, 7.103, 0.312], [0.0, 1.776, 0.312], [-1.538, 4.44, 0.312], [0.0, 7.103, 0.312], [3.076, 1.776, 0.312], [1.538, 4.44, 0.312], [3.076, 7.103, 2.199], [6.152, 1.776, 2.199], [4.614, 4.44, 2.199], [-3.076, 7.103, 2.199], [0.0, 1.776, 2.199], [-1.538, 4.44, 2.199], [0.0, 7.103, 2.199], [3.076, 1.776, 2.199], [1.538, 4.44, 2.199], [1.538, 6.215, 2.83], [4.614, 0.888, 2.83], [3.076, 3.552, 2.83], [4.614, 6.215, 2.83], [7.69, 0.888, 2.83], [6.152, 3.552, 2.83], [-1.538, 6.215, 2.83], [1.538, 0.888, 2.83], [0.0, 3.552, 2.83], [1.537, 6.214, 4.731], [4.61, 0.885, 4.731], [3.073, 3.551, 4.732], [4.613, 6.214, 4.725], [7.688, 0.889, 4.726], [6.153, 3.55, 4.725], [-1.532, 6.219, 4.722], [1.545, 0.891, 4.723], [0.003, 3.553, 4.718], [3.072, 7.105, 5.346], [6.143, 1.771, 5.349], [4.614, 4.435, 5.346], [-3.074, 7.104, 5.336], [0.007, 1.779, 5.333], [-1.531, 4.444, 5.333], [0.004, 7.102, 5.362], [3.077, 1.78, 5.362], [1.532, 4.436, 5.358], [-3.077, 7.102, 7.216], [0.008, 1.781, 7.212], [-1.53, 4.445, 7.212], [4.612, 4.435, 7.232], [3.07, 7.106, 7.233], [1.526, 4.432, 7.266], [6.136, 1.767, 7.244], [3.074, 1.778, 7.27], [0.0, 7.102, 7.269], [7.684, 2.662, 7.798], [3.073, 5.327, 7.855], [3.063, -0.007, 7.877], [-3.069, 5.324, 7.834], [-4.614, 7.999, 7.832], [-0.011, 5.33, 7.902], [1.533, 2.652, 7.904], [4.614, 2.672, 7.9], [1.543, 7.988, 7.902], [7.67, 2.655, 9.64], [3.071, 5.33, 9.716], [3.044, -0.016, 9.77], [-3.065, 5.321, 9.708], [-4.612, 8.005, 9.704], [-0.009, 5.328, 9.852], [1.53, 2.653, 9.86], [4.614, 2.678, 9.85], [1.548, 7.986, 9.852], [-1.57, 4.375, 10.359], [-0.081, 1.777, 10.357], [3.157, 7.06, 10.406], [4.61, 4.534, 10.404], [-3.13, 7.072, 10.408], [6.19, 1.799, 10.454], [-0.031, 7.14, 10.473], [3.095, 1.734, 10.471], [1.574, 4.46, 10.472], [7.715, 2.695, 12.442], [4.95, 6.403, 12.49], [3.938, 0.498, 12.698], [1.867, 4.643, 12.855], [2.227, 7.765, 13.054], [4.742, 3.392, 13.079], [1.242, 1.66, 13.074], [-1.066, 5.576, 13.121], [5.224, 6.585, 15.417], [7.602, 2.623, 15.572], [4.072, 0.586, 15.614], [1.789, 4.587, 15.599], [1.195, 1.578, 16.179], [-1.118, 5.582, 16.205], [4.703, 3.595, 16.198], [2.368, 7.623, 16.185], [8.706, 0.608, 17.844], [6.406, 4.573, 17.869], [2.942, 2.578, 17.843], [0.633, 6.596, 17.84], [0.058, 3.595, 18.499], [-2.283, 7.565, 18.511], [3.535, 5.6, 18.445], [5.811, 1.581, 18.51], [8.718, 0.59, 20.869], [6.373, 4.623, 20.928], [2.923, 2.562, 20.885], [0.592, 6.595, 20.901], [0.031, 3.624, 21.545], [-2.261, 7.56, 21.552], [3.514, 5.617, 21.48], [5.795, 1.592, 21.546], [7.589, 2.622, 23.208], [5.18, 6.551, 23.286], [1.79, 4.598, 23.089], [4.035, 0.525, 23.313]]}}, {"contact_face": "(001)", "contact_strains_percent": [-1.7, -5.5], "area_angstrom2": 65.5, "formula": "C72Ga20Si75Y21", "electron_barrier_eV": 1.29, "hole_barrier_eV": 1.84, "interface_energy_J_per_m2": 1.57, "rough_electron_barrier_at_the_opposite_face_eV": 1.79, "k_mesh": [4, 4, 1], "largest_force_eV_per_angstrom": 0.074, "relaxation_settled": true, "thickest_mixed_layer_angstrom": 0.5, "contact_atoms": 41, "contact_atoms_over_3.6_angstrom_from_the_semiconductors": 25, "structure_from_the_learned_potential": {"lattice_angstrom": [[-1.538, 7.991, 0.0], [-7.689, -2.664, 0.0], [0.579, 2.796, 37.962]], "species": ["Y", "Ga", "Ga", "Y", "Ga", "Y", "Y", "Si", "Ga", "Y", "Y", "Ga", "C", "C", "C", "C", "C", "C", "C", "C", "Si", "Si", "Si", "Si", "Si", "Si", "Si", "Si", "C", "C", "C", "C", "C", "C", "C", "C", "Si", "Si", "Si", "Si", "Si", "Si", "Si", "Si", "C", "C", "C", "C", "C", "C", "C", "C", "Si", "Si", "Si", "Si", "Si", "Si", "Si", "Si", "C", "C", "C", "C", "C", "C", "C", "C", "Si", "Si", "Si", "Si", "Si", "Si", "Si", "Si", "C", "C", "C", "C", "C", "C", "C", "C", "Si", "Si", "Si", "Si", "Si", "Si", "Si", "Si", "C", "C", "C", "C", "C", "C", "C", "C", "Si", "Si", "Si", "Si", "Si", "Si", "Si", "Si", "C", "C", "C", "C", "C", "C", "C", "C", "Si", "Si", "Si", "Si", "Si", "Si", "Si", "Si", "C", "C", "C", "C", "C", "C", "C", "C", "Si", "Si", "Si", "Si", "Si", "Si", "Si", "Si", "C", "C", "C", "C", "C", "C", "C", "C", "Si", "Si", "Si", "Si", "Si", "Si", "Si", "Si", "Si", "Si", "Y", "Y", "Ga", "Ga", "Y", "Ga", "Ga", "Ga", "Ga", "Y", "Y", "Y", "Y", "Y", "Y", "Ga", "Ga", "Ga", "Ga", "Ga", "Ga", "Y", "Y", "Y", "Y", "Y", "Y", "Ga", "Ga", "Ga"], "cartesian_positions_angstrom": [[-5.985, 3.308, -14.539], [-3.425, 1.842, -14.475], [-1.432, 5.302, -14.415], [-8.089, -0.29, -14.377], [-5.461, -1.667, -14.388], [-3.924, 6.912, -14.347], [-8.462, 4.666, -12.424], [-5.652, 5.394, -12.456], [-7.521, 1.871, -12.396], [-4.842, 0.524, -12.254], [-3.09, 3.808, -12.232], [-1.724, 0.94, -12.012], [-6.177, 5.338, -10.486], [-4.589, 2.642, -10.446], [-7.711, 2.68, -10.434], [-3.063, 0.04, -10.396], [-1.566, 2.623, -10.42], [-6.142, 0.012, -10.352], [-3.077, 5.309, -10.384], [-0.04, 0.017, -10.322], [-6.141, 1.8, -9.8], [-4.629, 4.42, -9.808], [-3.091, 7.065, -9.785], [-7.668, -0.867, -9.794], [-4.616, -0.892, -9.773], [-1.538, 4.442, -9.795], [-7.706, 4.443, -9.748], [-3.101, 1.785, -9.719], [-4.603, -0.896, -7.878], [-6.152, 1.787, -7.884], [-7.694, -0.88, -7.874], [-4.626, 4.435, -7.893], [-7.681, 4.437, -7.872], [-1.534, 4.424, -7.887], [-3.085, 7.094, -7.871], [-3.08, 1.778, -7.84], [-6.158, -1.768, -7.252], [-1.533, 0.882, -7.244], [-3.08, 3.555, -7.25], [-7.684, 0.888, -7.25], [-1.546, 6.207, -7.257], [-6.145, 3.546, -7.242], [-4.621, 0.888, -7.248], [-4.61, 6.206, -7.246], [-1.536, 0.887, -5.345], [-3.077, 3.555, -5.351], [-6.152, -1.777, -5.354], [-7.688, 0.89, -5.349], [-1.536, 6.214, -5.356], [-4.614, 6.212, -5.347], [-4.617, 0.884, -5.35], [-6.15, 3.552, -5.347], [-7.689, -0.887, -4.728], [-1.537, 4.439, -4.73], [-4.614, -0.891, -4.728], [-6.152, 1.775, -4.726], [-7.69, 4.438, -4.729], [-3.076, 7.102, -4.729], [-3.077, 1.774, -4.731], [-4.614, 4.439, -4.725], [-7.69, -0.888, -2.836], [-1.538, 4.44, -2.836], [-4.614, -0.888, -2.836], [-6.152, 1.776, -2.836], [-7.69, 4.44, -2.836], [-3.076, 7.103, -2.836], [-3.076, 1.776, -2.836], [-4.614, 4.44, -2.836], [-6.152, 0.0, -2.205], [-7.69, 2.664, -2.205], [-3.076, 0.0, -2.205], [-4.614, 2.664, -2.205], [-6.152, 5.327, -2.205], [0.0, 0.0, -2.205], [-1.538, 2.664, -2.205], [-3.076, 5.327, -2.205], [-6.152, 0.0, -0.312], [-7.69, 2.664, -0.312], [-3.076, 0.0, -0.312], [-4.614, 2.664, -0.312], [-6.152, 5.327, -0.312], [0.0, 0.0, -0.312], [-1.538, 2.664, -0.312], [-3.076, 5.327, -0.312], [-7.69, -0.888, 0.312], [-1.538, 4.44, 0.312], [-4.614, -0.888, 0.312], [-6.152, 1.776, 0.312], [-7.69, 4.44, 0.312], [-3.076, 7.103, 0.312], [-3.076, 1.776, 0.312], [-4.614, 4.44, 0.312], [-7.69, -0.888, 2.199], [-1.538, 4.44, 2.199], [-4.614, -0.888, 2.199], [-6.152, 1.776, 2.199], [-7.69, 4.44, 2.199], [-3.076, 7.103, 2.199], [-3.076, 1.776, 2.199], [-4.614, 4.44, 2.199], [-1.538, 0.888, 2.83], [-3.076, 3.552, 2.83], [-6.152, -1.776, 2.83], [-7.69, 0.888, 2.83], [-1.538, 6.215, 2.83], [-4.614, 6.215, 2.83], [-4.614, 0.888, 2.83], [-6.152, 3.552, 2.83], [-1.537, 0.895, 4.731], [-3.071, 3.555, 4.727], [-6.151, -1.779, 4.727], [-7.681, 0.892, 4.736], [-1.541, 6.219, 4.715], [-4.618, 6.214, 4.731], [-4.617, 0.891, 4.734], [-6.149, 3.544, 4.736], [-7.68, -0.886, 5.349], [-1.531, 4.451, 5.34], [-4.62, -0.885, 5.347], [-6.148, 1.775, 5.378], [-7.694, 4.43, 5.34], [-3.077, 7.106, 5.334], [-3.08, 1.782, 5.346], [-4.61, 4.433, 5.349], [-3.078, 7.107, 7.218], [-1.525, 4.462, 7.225], [-7.7, 4.42, 7.225], [-3.081, 1.788, 7.242], [-4.626, -0.886, 7.244], [-4.608, 4.43, 7.248], [-7.676, -0.886, 7.249], [-6.144, 1.774, 7.314], [-1.532, 2.69, 7.816], [-6.17, 5.312, 7.818], [-3.073, 0.001, 7.836], [-3.066, 5.336, 7.852], [-9.227, 5.316, 7.852], [-4.604, 2.668, 7.924], [-6.15, -0.005, 7.924], [-7.69, 2.666, 7.924], [-1.531, 2.718, 9.669], [-6.193, 5.296, 9.671], [-3.074, 0.002, 9.719], [-3.067, 5.344, 9.739], [-1.546, 7.977, 9.74], [-7.678, 2.659, 9.862], [-4.587, 2.671, 9.92], [-6.145, -0.026, 9.921], [-4.632, 4.533, 10.342], [-7.782, -0.917, 10.341], [-4.546, -0.959, 10.346], [-2.98, 1.756, 10.347], [-3.093, 7.113, 10.406], [-1.559, 4.446, 10.462], [-7.703, 4.457, 10.466], [-6.146, 1.776, 10.592], [-5.223, 6.036, 12.37], [-1.678, 1.528, 12.375], [-6.362, -0.322, 12.896], [-4.431, 3.022, 12.9], [-1.334, 3.913, 13.017], [-7.122, 4.553, 13.023], [-2.376, 6.713, 13.219], [-3.38, 0.186, 13.561], [-2.862, 4.539, 15.163], [-8.433, 5.549, 15.17], [-4.926, 1.075, 15.251], [-7.455, 2.54, 15.221], [-5.455, 5.959, 15.283], [-1.728, 1.756, 15.284], [-6.488, -0.377, 17.325], [-4.45, 3.165, 17.318], [-2.426, 6.737, 17.194], [-1.44, 3.838, 17.302], [-7.107, 4.674, 17.314], [-3.494, 0.252, 17.29], [-2.83, 4.621, 19.373], [-8.489, 5.475, 19.374], [-4.876, 1.057, 19.411], [-5.461, 6.125, 19.406], [-1.859, 1.686, 19.369], [-7.509, 2.56, 19.388], [-6.528, -0.384, 21.495], [-4.466, 3.197, 21.46], [-2.434, 6.745, 21.45], [-1.443, 3.813, 21.474], [-7.13, 4.665, 21.482], [-3.482, 0.305, 21.498]]}, "structure_relaxed_in_r2scan": {"lattice_angstrom": [[-1.538, 7.991, 0.0], [-7.689, -2.664, 0.0], [0.575, 2.778, 37.89]], "species": ["Y", "Ga", "Ga", "Y", "Ga", "Y", "Y", "Si", "Ga", "Y", "Y", "Ga", "C", "C", "C", "C", "C", "C", "C", "C", "Si", "Si", "Si", "Si", "Si", "Si", "Si", "Si", "C", "C", "C", "C", "C", "C", "C", "C", "Si", "Si", "Si", "Si", "Si", "Si", "Si", "Si", "C", "C", "C", "C", "C", "C", "C", "C", "Si", "Si", "Si", "Si", "Si", "Si", "Si", "Si", "C", "C", "C", "C", "C", "C", "C", "C", "Si", "Si", "Si", "Si", "Si", "Si", "Si", "Si", "C", "C", "C", "C", "C", "C", "C", "C", "Si", "Si", "Si", "Si", "Si", "Si", "Si", "Si", "C", "C", "C", "C", "C", "C", "C", "C", "Si", "Si", "Si", "Si", "Si", "Si", "Si", "Si", "C", "C", "C", "C", "C", "C", "C", "C", "Si", "Si", "Si", "Si", "Si", "Si", "Si", "Si", "C", "C", "C", "C", "C", "C", "C", "C", "Si", "Si", "Si", "Si", "Si", "Si", "Si", "Si", "C", "C", "C", "C", "C", "C", "C", "C", "Si", "Si", "Si", "Si", "Si", "Si", "Si", "Si", "Si", "Si", "Y", "Y", "Ga", "Ga", "Y", "Ga", "Ga", "Ga", "Ga", "Y", "Y", "Y", "Y", "Y", "Y", "Ga", "Ga", "Ga", "Ga", "Ga", "Ga", "Y", "Y", "Y", "Y", "Y", "Y", "Ga", "Ga", "Ga"], "cartesian_positions_angstrom": [[-5.985, 3.322, -14.548], [-3.408, 1.86, -14.489], [-1.386, 5.291, -14.37], [-8.098, -0.293, -14.345], [-5.427, -1.656, -14.367], [-3.932, 6.95, -14.293], [-8.452, 4.687, -12.42], [-5.669, 5.354, -12.43], [-7.47, 1.957, -12.406], [-4.826, 0.561, -12.233], [-3.092, 3.804, -12.201], [-1.684, 0.927, -11.916], [-6.168, 5.334, -10.483], [-4.586, 2.638, -10.448], [-7.707, 2.671, -10.438], [-3.052, 0.04, -10.404], [-1.566, 2.615, -10.423], [-6.149, 0.004, -10.357], [-3.076, 5.317, -10.376], [-0.041, 0.016, -10.304], [-6.144, 1.797, -9.796], [-4.629, 4.419, -9.798], [-3.088, 7.067, -9.764], [-7.671, -0.87, -9.775], [-4.616, -0.9, -9.78], [-1.533, 4.446, -9.792], [-7.7, 4.436, -9.748], [-3.101, 1.782, -9.709], [-4.602, -0.893, -7.883], [-6.153, 1.785, -7.881], [-7.695, -0.878, -7.866], [-4.627, 4.434, -7.888], [-7.681, 4.438, -7.873], [-1.534, 4.424, -7.885], [-3.089, 7.096, -7.861], [-3.08, 1.777, -7.836], [-6.157, -1.767, -7.253], [-1.535, 0.884, -7.24], [-3.08, 3.554, -7.246], [-7.686, 0.887, -7.245], [-1.547, 6.209, -7.256], [-6.148, 3.546, -7.24], [-4.621, 0.889, -7.245], [-4.612, 6.209, -7.242], [-1.538, 0.886, -5.342], [-3.078, 3.556, -5.348], [-6.151, -1.777, -5.353], [-7.689, 0.89, -5.346], [-1.536, 6.213, -5.355], [-4.617, 6.211, -5.345], [-4.619, 0.884, -5.348], [-6.151, 3.551, -5.345], [-7.69, -0.887, -4.728], [-1.538, 4.44, -4.727], [-4.615, -0.89, -4.726], [-6.153, 1.774, -4.725], [-7.689, 4.438, -4.729], [-3.077, 7.102, -4.728], [-3.077, 1.775, -4.73], [-4.615, 4.439, -4.723], [-7.69, -0.888, -2.836], [-1.538, 4.44, -2.836], [-4.614, -0.888, -2.836], [-6.152, 1.776, -2.836], [-7.69, 4.44, -2.836], [-3.076, 7.103, -2.836], [-3.076, 1.776, -2.836], [-4.614, 4.44, -2.836], [-6.152, 0.0, -2.205], [-7.69, 2.664, -2.205], [-3.076, 0.0, -2.205], [-4.614, 2.664, -2.205], [-6.152, 5.327, -2.205], [0.0, 0.0, -2.205], [-1.538, 2.664, -2.205], [-3.076, 5.327, -2.205], [-6.152, 0.0, -0.312], [-7.69, 2.664, -0.312], [-3.076, 0.0, -0.312], [-4.614, 2.664, -0.312], [-6.152, 5.327, -0.312], [0.0, 0.0, -0.312], [-1.538, 2.664, -0.312], [-3.076, 5.327, -0.312], [-7.69, -0.888, 0.312], [-1.538, 4.44, 0.312], [-4.614, -0.888, 0.312], [-6.152, 1.776, 0.312], [-7.69, 4.44, 0.312], [-3.076, 7.103, 0.312], [-3.076, 1.776, 0.312], [-4.614, 4.44, 0.312], [-7.69, -0.888, 2.199], [-1.538, 4.44, 2.199], [-4.614, -0.888, 2.199], [-6.152, 1.776, 2.199], [-7.69, 4.44, 2.199], [-3.076, 7.103, 2.199], [-3.076, 1.776, 2.199], [-4.614, 4.44, 2.199], [-1.538, 0.888, 2.83], [-3.076, 3.552, 2.83], [-6.152, -1.776, 2.83], [-7.69, 0.888, 2.83], [-1.538, 6.215, 2.83], [-4.614, 6.215, 2.83], [-4.614, 0.888, 2.83], [-6.152, 3.552, 2.83], [-1.539, 0.894, 4.73], [-3.072, 3.556, 4.724], [-6.152, -1.78, 4.724], [-7.682, 0.891, 4.734], [-1.541, 6.218, 4.713], [-4.619, 6.214, 4.73], [-4.618, 0.891, 4.73], [-6.15, 3.545, 4.734], [-7.682, -0.886, 5.35], [-1.531, 4.45, 5.342], [-4.622, -0.884, 5.347], [-6.147, 1.774, 5.378], [-7.695, 4.43, 5.342], [-3.078, 7.105, 5.339], [-3.082, 1.782, 5.346], [-4.61, 4.434, 5.35], [-3.078, 7.105, 7.221], [-1.527, 4.459, 7.224], [-7.7, 4.422, 7.224], [-3.083, 1.785, 7.238], [-4.625, -0.884, 7.238], [-4.611, 4.432, 7.244], [-7.681, -0.885, 7.244], [-6.144, 1.773, 7.312], [-1.537, 2.687, 7.821], [-6.17, 5.317, 7.821], [-3.075, 0.001, 7.843], [-3.067, 5.334, 7.857], [-9.228, 5.319, 7.857], [-4.603, 2.67, 7.924], [-6.151, -0.011, 7.925], [-7.69, 2.665, 7.925], [-1.54, 2.709, 9.672], [-6.19, 5.309, 9.672], [-3.082, 0.005, 9.717], [-3.07, 5.341, 9.745], [-1.546, 7.981, 9.746], [-7.688, 2.665, 9.855], [-4.59, 2.679, 9.916], [-6.152, -0.026, 9.918], [-4.638, 4.54, 10.347], [-7.788, -0.915, 10.346], [-4.548, -0.949, 10.369], [-2.989, 1.752, 10.369], [-3.101, 7.118, 10.415], [-1.559, 4.436, 10.456], [-7.695, 4.464, 10.456], [-6.154, 1.78, 10.603], [-5.186, 5.967, 12.425], [-1.608, 1.519, 12.426], [-6.333, -0.364, 12.852], [-4.386, 3.011, 12.855], [-1.282, 3.908, 12.994], [-7.094, 4.495, 12.994], [-2.37, 6.703, 13.199], [-3.428, 0.209, 13.491], [-2.858, 4.531, 15.155], [-8.425, 5.552, 15.157], [-4.927, 1.073, 15.237], [-7.471, 2.547, 15.235], [-5.44, 5.982, 15.276], [-1.745, 1.726, 15.279], [-6.518, -0.378, 17.314], [-4.462, 3.188, 17.314], [-2.448, 6.742, 17.187], [-1.434, 3.838, 17.29], [-7.109, 4.667, 17.311], [-3.515, 0.253, 17.274], [-2.807, 4.618, 19.354], [-8.471, 5.458, 19.35], [-4.87, 1.043, 19.385], [-5.445, 6.12, 19.373], [-1.848, 1.675, 19.31], [-7.487, 2.539, 19.328], [-6.542, -0.398, 21.483], [-4.472, 3.194, 21.418], [-2.432, 6.764, 21.416], [-1.441, 3.805, 21.414], [-7.138, 4.641, 21.419], [-3.484, 0.321, 21.45]]}}, {"contact_face": "(111)", "contact_strains_percent": [3.5, -5.3], "area_angstrom2": 65.5, "formula": "C72Ga19Si73Y20", "electron_barrier_eV": 1.29, "hole_barrier_eV": 1.84, "interface_energy_J_per_m2": 1.55, "rough_electron_barrier_at_the_opposite_face_eV": 1.91, "k_mesh": [4, 4, 1], "largest_force_eV_per_angstrom": 0.107, "relaxation_settled": true, "thickest_mixed_layer_angstrom": 0.1, "contact_atoms": 39, "contact_atoms_over_3.6_angstrom_from_the_semiconductors": 23, "structure_from_the_learned_potential": {"lattice_angstrom": [[-6.152, 0.0, 0.0], [3.076, -10.655, 0.0], [0.015, 4.797, 37.072]], "species": ["Ga", "Y", "Y", "Ga", "Ga", "Ga", "Y", "Y", "Y", "Si", "Y", "Ga", "C", "C", "C", "C", "C", "C", "C", "C", "Si", "Si", "Si", "Si", "Si", "Si", "Si", "Si", "C", "C", "C", "C", "C", "C", "C", "C", "Si", "Si", "Si", "Si", "Si", "Si", "Si", "Si", "C", "C", "C", "C", "C", "C", "C", "C", "Si", "Si", "Si", "Si", "Si", "Si", "Si", "Si", "C", "C", "C", "C", "C", "C", "C", "C", "Si", "Si", "Si", "Si", "Si", "Si", "Si", "Si", "C", "C", "C", "C", "C", "C", "C", "C", "Si", "Si", "Si", "Si", "Si", "Si", "Si", "Si", "C", "C", "C", "C", "C", "C", "C", "C", "Si", "Si", "Si", "Si", "Si", "Si", "Si", "Si", "C", "C", "C", "C", "C", "C", "C", "C", "Si", "Si", "Si", "Si", "Si", "Si", "Si", "Si", "C", "C", "C", "C", "C", "C", "C", "C", "Si", "Si", "Si", "Si", "Si", "Si", "Si", "Si", "C", "C", "C", "C", "C", "C", "C", "C", "Si", "Si", "Si", "Si", "Si", "Si", "Si", "Si", "Ga", "Ga", "Y", "Y", "Y", "Y", "Ga", "Ga", "Ga", "Ga", "Y", "Y", "Y", "Y", "Ga", "Ga", "Ga", "Ga", "Y", "Y", "Y", "Y", "Ga", "Ga", "Ga", "Ga", "Y", "Y"], "cartesian_positions_angstrom": [[1.893, -8.246, -15.019], [-2.776, -2.233, -15.085], [-1.163, -7.559, -15.075], [0.172, -2.899, -14.95], [-4.413, -4.008, -13.39], [-2.718, -9.44, -13.32], [0.484, -9.874, -12.611], [-1.409, -4.728, -12.448], [1.752, -6.714, -12.403], [-1.434, -7.675, -12.252], [0.117, -1.564, -12.213], [-3.076, -2.155, -12.135], [-1.554, -2.681, -10.499], [0.002, -5.366, -10.444], [-3.08, -5.363, -10.431], [-4.563, -2.59, -10.415], [1.505, -8.009, -10.402], [-1.544, -8.004, -10.37], [-0.023, -0.032, -10.371], [-0.002, -10.641, -10.344], [0.048, -3.584, -9.874], [-3.116, -8.91, -9.837], [-3.092, -3.598, -9.806], [-1.562, -0.876, -9.761], [-1.548, -6.222, -9.767], [0.006, -8.873, -9.744], [-4.594, -0.833, -9.731], [1.521, -6.218, -9.732], [0.004, -3.544, -7.934], [-3.077, -8.881, -7.896], [-3.072, -3.557, -7.897], [-1.543, -0.906, -7.866], [-1.536, -6.217, -7.866], [-0.006, -8.878, -7.847], [1.535, -6.218, -7.851], [-4.619, -0.884, -7.84], [-1.531, -4.438, -7.269], [-0.002, -1.782, -7.255], [1.542, -9.769, -7.249], [-4.614, -4.434, -7.261], [-3.072, -7.114, -7.248], [-3.08, -1.784, -7.245], [-1.548, -9.762, -7.235], [-0.005, -7.105, -7.23], [1.539, -9.771, -5.348], [-0.0, -7.103, -5.337], [-1.534, -4.436, -5.361], [-1.542, -9.766, -5.338], [-3.076, -7.105, -5.347], [-4.615, -4.435, -5.358], [-0.002, -1.782, -5.352], [-3.077, -1.779, -5.347], [-3.078, -8.88, -4.724], [1.539, -6.214, -4.729], [-0.0, -3.552, -4.728], [0.0, -8.882, -4.726], [-1.539, -6.213, -4.729], [-3.074, -3.552, -4.73], [-4.617, -0.891, -4.729], [-1.538, -0.892, -4.729], [-3.076, -8.879, -2.836], [1.538, -6.215, -2.836], [0.0, -3.552, -2.836], [0.0, -8.879, -2.836], [-1.538, -6.215, -2.836], [-3.076, -3.552, -2.836], [-4.614, -0.888, -2.836], [-1.538, -0.888, -2.836], [-1.538, -7.991, -2.205], [-3.076, -5.327, -2.205], [-4.614, -2.664, -2.205], [1.538, -7.991, -2.205], [0.0, -5.327, -2.205], [-1.538, -2.664, -2.205], [-3.076, 0.0, -2.205], [0.0, 0.0, -2.205], [-1.538, -7.991, -0.312], [-3.076, -5.327, -0.312], [-4.614, -2.664, -0.312], [1.538, -7.991, -0.312], [0.0, -5.327, -0.312], [-1.538, -2.664, -0.312], [-3.076, 0.0, -0.312], [0.0, 0.0, -0.312], [-3.076, -8.879, 0.312], [1.538, -6.215, 0.312], [0.0, -3.552, 0.312], [0.0, -8.879, 0.312], [-1.538, -6.215, 0.312], [-3.076, -3.552, 0.312], [-4.614, -0.888, 0.312], [-1.538, -0.888, 0.312], [-3.076, -8.879, 2.199], [1.538, -6.215, 2.199], [0.0, -3.552, 2.199], [0.0, -8.879, 2.199], [-1.538, -6.215, 2.199], [-3.076, -3.552, 2.199], [-4.614, -0.888, 2.199], [-1.538, -0.888, 2.199], [1.538, -9.767, 2.83], [0.0, -7.103, 2.83], [-1.538, -4.44, 2.83], [-1.538, -9.767, 2.83], [-3.076, -7.103, 2.83], [-4.614, -4.44, 2.83], [0.0, -1.776, 2.83], [-3.076, -1.776, 2.83], [1.535, -9.771, 4.729], [0.0, -7.102, 4.732], [-1.534, -4.438, 4.718], [-1.541, -9.761, 4.729], [-3.078, -7.106, 4.73], [-4.608, -4.438, 4.738], [0.001, -1.774, 4.729], [-3.072, -1.772, 4.736], [-3.087, -8.882, 5.35], [1.54, -6.217, 5.356], [-0.003, -3.552, 5.344], [0.002, -8.879, 5.346], [-1.543, -6.209, 5.339], [-3.061, -3.551, 5.348], [-4.615, -0.879, 5.344], [-1.531, -0.89, 5.359], [-1.553, -6.204, 7.225], [-4.615, -0.873, 7.236], [-0.001, -3.556, 7.237], [-0.002, -8.878, 7.24], [-3.046, -3.547, 7.246], [-3.101, -8.881, 7.252], [1.539, -6.218, 7.263], [-1.522, -0.891, 7.273], [-4.601, -2.664, 7.805], [-1.554, -7.983, 7.815], [-0.012, -5.336, 7.86], [-3.07, -0.002, 7.861], [-3.079, -5.316, 7.888], [-6.144, 0.009, 7.898], [1.518, -7.991, 7.904], [-1.513, -2.66, 7.912], [-4.589, -2.677, 9.649], [-1.576, -7.976, 9.665], [-0.024, -5.352, 9.747], [-3.073, -0.02, 9.757], [-3.095, -5.302, 9.825], [1.487, -8.002, 9.86], [-3.05, -10.633, 9.861], [-1.484, -2.64, 9.887], [-4.582, -0.954, 10.367], [0.117, -3.606, 10.378], [-0.13, -8.913, 10.378], [-1.555, -6.232, 10.406], [-3.085, -3.492, 10.416], [-3.056, -8.82, 10.428], [1.494, -6.191, 10.457], [-1.538, -0.824, 10.497], [-4.044, -2.154, 12.503], [-2.087, -7.506, 12.57], [1.099, -8.016, 12.729], [-1.037, -2.828, 12.773], [-2.267, -10.33, 13.136], [-3.887, -4.97, 13.167], [-2.239, -0.237, 13.256], [-0.738, -5.594, 13.5], [-0.833, -1.397, 15.298], [0.708, -6.731, 15.352], [-3.921, -2.042, 15.444], [-2.404, -7.373, 15.499], [-0.926, -4.25, 16.171], [0.647, -9.598, 16.087], [-2.425, -10.207, 16.253], [-4.012, -4.848, 16.316], [-4.09, -0.658, 18.13], [-2.567, -5.986, 18.172], [0.495, -6.635, 18.372], [-1.025, -1.286, 18.339], [-4.159, -3.512, 19.022], [-2.657, -8.848, 19.016], [0.427, -9.456, 19.221], [-1.075, -4.12, 19.243], [1.863, -10.622, 21.07], [0.376, -5.273, 21.086], [-2.73, -5.936, 21.186], [-4.299, -0.6, 21.138]]}, "structure_relaxed_in_r2scan": {"lattice_angstrom": [[-6.152, 0.0, 0.0], [3.076, -10.655, 0.0], [-0.005, 4.819, 37.068]], "species": ["Ga", "Y", "Y", "Ga", "Ga", "Ga", "Y", "Y", "Y", "Si", "Y", "Ga", "C", "C", "C", "C", "C", "C", "C", "C", "Si", "Si", "Si", "Si", "Si", "Si", "Si", "Si", "C", "C", "C", "C", "C", "C", "C", "C", "Si", "Si", "Si", "Si", "Si", "Si", "Si", "Si", "C", "C", "C", "C", "C", "C", "C", "C", "Si", "Si", "Si", "Si", "Si", "Si", "Si", "Si", "C", "C", "C", "C", "C", "C", "C", "C", "Si", "Si", "Si", "Si", "Si", "Si", "Si", "Si", "C", "C", "C", "C", "C", "C", "C", "C", "Si", "Si", "Si", "Si", "Si", "Si", "Si", "Si", "C", "C", "C", "C", "C", "C", "C", "C", "Si", "Si", "Si", "Si", "Si", "Si", "Si", "Si", "C", "C", "C", "C", "C", "C", "C", "C", "Si", "Si", "Si", "Si", "Si", "Si", "Si", "Si", "C", "C", "C", "C", "C", "C", "C", "C", "Si", "Si", "Si", "Si", "Si", "Si", "Si", "Si", "C", "C", "C", "C", "C", "C", "C", "C", "Si", "Si", "Si", "Si", "Si", "Si", "Si", "Si", "Ga", "Ga", "Y", "Y", "Y", "Y", "Ga", "Ga", "Ga", "Ga", "Y", "Y", "Y", "Y", "Ga", "Ga", "Ga", "Ga", "Y", "Y", "Y", "Y", "Ga", "Ga", "Ga", "Ga", "Y", "Y"], "cartesian_positions_angstrom": [[1.861, -8.255, -14.993], [-2.798, -2.233, -15.066], [-1.188, -7.587, -15.038], [0.144, -2.888, -14.944], [-4.412, -4.005, -13.392], [-2.756, -9.44, -13.312], [0.431, -9.867, -12.583], [-1.422, -4.733, -12.459], [1.734, -6.689, -12.377], [-1.441, -7.658, -12.236], [0.101, -1.577, -12.157], [-3.059, -2.164, -12.134], [-1.548, -2.674, -10.517], [0.016, -5.36, -10.447], [-3.073, -5.361, -10.439], [-4.558, -2.593, -10.435], [1.51, -8.008, -10.402], [-1.534, -7.992, -10.36], [-0.016, -0.01, -10.376], [0.003, -10.629, -10.334], [0.048, -3.593, -9.864], [-3.107, -8.895, -9.824], [-3.082, -3.597, -9.808], [-1.561, -0.863, -9.756], [-1.534, -6.218, -9.759], [0.01, -8.866, -9.729], [-4.584, -0.827, -9.731], [1.53, -6.214, -9.72], [0.007, -3.544, -7.934], [-3.076, -8.88, -7.89], [-3.07, -3.554, -7.903], [-1.538, -0.906, -7.866], [-1.533, -6.217, -7.864], [-0.006, -8.876, -7.842], [1.54, -6.218, -7.851], [-4.617, -0.885, -7.849], [-1.531, -4.439, -7.268], [0.001, -1.781, -7.253], [1.542, -9.77, -7.248], [-4.61, -4.434, -7.262], [-3.07, -7.115, -7.246], [-3.078, -1.783, -7.247], [-1.547, -9.762, -7.236], [-0.003, -7.106, -7.229], [1.539, -9.773, -5.348], [0.002, -7.105, -5.338], [-1.534, -4.439, -5.362], [-1.541, -9.77, -5.34], [-3.074, -7.108, -5.347], [-4.614, -4.438, -5.36], [-0.001, -1.784, -5.352], [-3.076, -1.782, -5.349], [-3.076, -8.882, -4.724], [1.54, -6.216, -4.729], [0.0, -3.552, -4.729], [-0.0, -8.883, -4.726], [-1.537, -6.215, -4.729], [-3.074, -3.552, -4.732], [-4.615, -0.891, -4.729], [-1.537, -0.892, -4.73], [-3.076, -8.879, -2.836], [1.538, -6.215, -2.836], [0.0, -3.552, -2.836], [0.0, -8.879, -2.836], [-1.538, -6.215, -2.836], [-3.076, -3.552, -2.836], [-4.614, -0.888, -2.836], [-1.538, -0.888, -2.836], [-1.538, -7.991, -2.205], [-3.076, -5.327, -2.205], [-4.614, -2.664, -2.205], [1.538, -7.991, -2.205], [0.0, -5.327, -2.205], [-1.538, -2.664, -2.205], [-3.076, 0.0, -2.205], [0.0, 0.0, -2.205], [-1.538, -7.991, -0.312], [-3.076, -5.327, -0.312], [-4.614, -2.664, -0.312], [1.538, -7.991, -0.312], [0.0, -5.327, -0.312], [-1.538, -2.664, -0.312], [-3.076, 0.0, -0.312], [0.0, 0.0, -0.312], [-3.076, -8.879, 0.312], [1.538, -6.215, 0.312], [0.0, -3.552, 0.312], [0.0, -8.879, 0.312], [-1.538, -6.215, 0.312], [-3.076, -3.552, 0.312], [-4.614, -0.888, 0.312], [-1.538, -0.888, 0.312], [-3.076, -8.879, 2.199], [1.538, -6.215, 2.199], [0.0, -3.552, 2.199], [0.0, -8.879, 2.199], [-1.538, -6.215, 2.199], [-3.076, -3.552, 2.199], [-4.614, -0.888, 2.199], [-1.538, -0.888, 2.199], [1.538, -9.767, 2.83], [0.0, -7.103, 2.83], [-1.538, -4.44, 2.83], [-1.538, -9.767, 2.83], [-3.076, -7.103, 2.83], [-4.614, -4.44, 2.83], [0.0, -1.776, 2.83], [-3.076, -1.776, 2.83], [1.535, -9.78, 4.724], [0.002, -7.108, 4.728], [-1.533, -4.446, 4.716], [-1.541, -9.766, 4.728], [-3.078, -7.111, 4.726], [-4.607, -4.446, 4.736], [0.004, -1.783, 4.724], [-3.072, -1.78, 4.731], [-3.089, -8.887, 5.351], [1.541, -6.224, 5.36], [-0.001, -3.559, 5.346], [0.004, -8.884, 5.348], [-1.54, -6.218, 5.34], [-3.059, -3.557, 5.348], [-4.614, -0.885, 5.342], [-1.529, -0.898, 5.355], [-1.544, -6.221, 7.222], [-4.611, -0.888, 7.227], [0.005, -3.567, 7.235], [0.002, -8.892, 7.237], [-3.042, -3.557, 7.24], [-3.103, -8.892, 7.245], [1.541, -6.23, 7.261], [-1.52, -0.904, 7.259], [-4.595, -2.675, 7.814], [-1.554, -8.002, 7.822], [-0.006, -5.349, 7.869], [-3.066, -0.018, 7.861], [-3.072, -5.328, 7.881], [-6.141, -0.002, 7.89], [1.518, -8.001, 7.918], [-1.505, -2.67, 7.912], [-4.574, -2.692, 9.658], [-1.581, -8.008, 9.667], [-0.013, -5.374, 9.755], [-3.073, -0.044, 9.744], [-3.069, -5.321, 9.794], [1.481, -8.016, 9.872], [-3.059, -10.655, 9.831], [-1.465, -2.663, 9.882], [-4.587, -0.962, 10.376], [0.139, -3.631, 10.398], [-0.142, -8.956, 10.408], [-1.547, -6.27, 10.393], [-3.064, -3.526, 10.408], [-3.07, -8.85, 10.438], [1.53, -6.194, 10.476], [-1.538, -0.843, 10.483], [-4.04, -2.116, 12.528], [-2.089, -7.381, 12.594], [1.076, -7.964, 12.715], [-1.03, -2.778, 12.761], [-2.25, -10.255, 13.12], [-3.944, -4.931, 13.191], [-2.236, -0.176, 13.23], [-0.712, -5.522, 13.602], [-0.835, -1.351, 15.281], [0.702, -6.703, 15.41], [-3.919, -2.009, 15.467], [-2.407, -7.341, 15.507], [-0.933, -4.195, 16.211], [0.626, -9.561, 16.101], [-2.448, -10.158, 16.286], [-4.021, -4.817, 16.352], [-4.106, -0.642, 18.141], [-2.584, -5.964, 18.19], [0.47, -6.619, 18.406], [-1.039, -1.252, 18.35], [-4.193, -3.493, 19.025], [-2.659, -8.818, 19.04], [0.42, -9.444, 19.221], [-1.109, -4.09, 19.239], [1.848, -10.626, 21.094], [0.339, -5.248, 21.094], [-2.757, -5.923, 21.198], [-4.315, -0.581, 21.134]]}}], "notes_on_the_results": {"notes": ["the search could add or remove atoms at the chemical potentials given, as if from a reservoir, and the interface energy includes what that gained; had the two crystals been their only source, with pure elements left over, the same cells would give 1.83 J/m², or less if those elements reacted in turn"]}, "run_times": ["structure search with the learned potential PET-MAD, 3 runs (184 to 210 atoms): 583 to 1,235 s each on 16 vCPUs (AMD EPYC, Intel Xeon).", "r²SCAN relaxation in our DFT code, 3 runs (184 to 210 atoms): 141 to 613 s each on 16 vCPUs (AMD EPYC).", "r²SCAN single point in our DFT code (210 atoms): 993 s on 16 vCPUs (AMD EPYC).", "r²SCAN single point in our DFT code, 2 runs (184 to 188 atoms): 173 to 175 s each on 16 vCPUs (Intel Xeon)."]}